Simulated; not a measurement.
{"formula": "La2Rh2PtSi3", "space_group": "Amm2", "property": "electric field gradients and quadrupole couplings", "method": {"name": "r²SCAN", "program": "dft", "known_error": "These runs use's own PAW data, which differ from the ground state's."}, "notes": ["The gradients are for atoms at rest. Vzz is the tensor's principal value of largest size. A coupling is the size of eQVzz/h, for the isotope's tabulated quadrupole moment Q (Stone, IAEA, INDC(NDS)-0833, 2021). A site's number counts its element's sites in the structure's order.", "Spin–orbit coupling is left out, which can move the gradients at and beside Pt. In our tests it moved some heavy elements' by next to nothing, and Bi's in Bi₂Se₃ by over half.", "We haven't compared a gradient at Pt with measurement, so the known error doesn't cover it."], "caution": "Some of these results are doubtful; see the notes after them.", "values": {"sites": {"La1": {"Vzz_1e21_V_per_m2": -1.11, "asymmetry": 0.94, "isotope": "139La", "quadrupole_coupling_size_MHz": 5.53, "highest_NQR_line_MHz": 1.07}, "La2": {"Vzz_1e21_V_per_m2": -7.51, "asymmetry": 0.87, "isotope": "139La", "quadrupole_coupling_size_MHz": 37.4, "highest_NQR_line_MHz": 7.37}, "Rh1": {"Vzz_1e21_V_per_m2": -1.59, "asymmetry": 0.41}, "Rh2": {"Vzz_1e21_V_per_m2": -1.34, "asymmetry": 0.36}, "Pt": {"Vzz_1e21_V_per_m2": 52.0, "asymmetry": 0.04, "Vzz_axis": "along b"}, "Si1": {"Vzz_1e21_V_per_m2": -1.26, "asymmetry": 0.42}, "Si2": {"Vzz_1e21_V_per_m2": 1.06, "asymmetry": 0.19}, "Si3": {"Vzz_1e21_V_per_m2": 2.71, "asymmetry": 0.62}}}, "structure": {"cell": {"a": 4.166, "b": 4.196, "c": 17.469}, "sites": [["La", "2a", 0, 0, 0], ["La", "2b", 0.5, 0, 0.2059], ["Rh", "2a", 0, 0, 0.3541], ["Rh", "2b", 0.5, 0, 0.8542], ["Pt", "2a", 0, 0, 0.642], ["Si", "2a", 0, 0, 0.7832], ["Si", "2b", 0.5, 0, 0.4242], ["Si", "2b", 0.5, 0, 0.5655]], "relaxed_in": "r²SCAN", "starting_structure": "a guess, made by putting other elements into another crystal's structure, and relaxing or resizing it with learned potentials"}, "ground_state": {"method": "r²SCAN", "program": "dft", "energy_above_hull_meV_per_atom": 0, "magnetic_order": "none"}, "notes_on_the_results": {"notes": ["By Löwdin's projections in the DFT code, Pt's d orbitals hold 8.99 electrons, and dxy + dx²−y² − (dxz + dyz)/2 − dz² is −0.10, with z along the axis of Vzz. These counts move charge from anions to cations, so they compare only between sites with like neighbours, and to about 0.03 electron. A positive imbalance makes Vzz more positive, but uneven p orbitals, which aren't counted, often outweigh it.", "The gradient at Pt is what is left of large parts that cancel.", "At La1, La2, Rh1, Rh2, Si1, Si2 and Si3, a coarser mesh of k-points may change the gradient by up to a quarter, or by 0.04 × 10²¹ V/m² where it is small.", "Where the asymmetry is near 1, Vzz's sign and axis say little."]}, "run_times": {"this_property": ["r²SCAN single point with electric field gradients (8 atoms, 2,700 k-points): 4.8 min on 4 vCPUs (Intel Xeon).", "r²SCAN single point with electric field gradients on a coarser k-mesh as a check (8 atoms, 1,200 k-points): 2.0 min on 4 vCPUs (Intel Xeon).", "r²SCAN single point (8 atoms, 576 k-points): 41 s on 4 vCPUs (AMD EPYC).", "Together these used 30 vCPU-minutes."]}}